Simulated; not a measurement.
{"title": "Diffusion of H through HfC, as an interstitial", "series": ["H in conducting carbides, between the sites", "Light impurities in HfC, between the sites"], "method": "Plane-wave PAW DFT in VASP 6.6.1, in a neutral periodic cell of the ideal crystal, of fixed size, with no spin–orbit coupling. The supercells have no spin, though PBEsol tested the guest's main structures for a moment. The learned potentials PET-OMat-S 1.0 and PET-MAD-S 1.6 proposed structures and shaped the optimiser's steps, and give none of the values. r²SCAN relaxed them with quicker settings: a coarse 2×2×2 k-mesh, a smearing of 0.2 eV, a cutoff of 400 eV, and softer PAW datasets, some with fewer semicore shells. Those also gave the guest's force constants, by central differences with the host held still. Its final energies are single points at 500 eV, with the recommended or harder datasets, on a 5×5×5 mesh in the coarse mesh's density (Harris's energy), extrapolated from a smearing of 0.1 eV to none. For those each structure was given any symmetry that it had within 0.1 Å, and stretched to those datasets' lattice, which was relaxed at 800 eV. r²SCAN+rVV10, PBEsol and RPBE gave single points at those structures on the coarse mesh, stretched to each one's own lattice (for r²SCAN+rVV10 only to first order, by the pressure), and take r²SCAN's correction for the mesh and its force constants. Each relaxed its own gases and elements.", "search": "Between them the potentials found 16 forms and tried 105 paths. r²SCAN's runs on those that could matter numbered 6 for single points, 1 for relaxations and 1 for searches for saddles. Each new saddle that converged was followed down to its ends. Twenty random cases were searched again, harder and from another seed but with the same potentials. They gave no path that was over 0.02 eV (1%) lower. The guest may push out a host atom that stays near, but the crystal has no other defect. In a real film, grain boundaries are often much faster than the lattice.", "definitions": "A migration barrier is the highest saddle of the lowest path found on which the guest can travel without end in those directions, over its lowest form. Directions are on the conventional cell's three axes. The diffusivity is a lone interstitial's, from harmonic transition-state theory for each hop found, summed over the crystal's network of them. It counts only the guest's own vibrations, and leaves out the host's, tunnelling, recrossing, expansion, melting and changes of phase. The theory fails where a barrier is under a few kT, and an error of 0.1 eV is 0.75 decades at 400 °C. The activation energy and D₀ are those of the tangent to ln D against 1/kT. The permeability is the interstitials' steady flux times a film's thickness, with 1 bar of each named gas on one side and no guest on the other. It assumes a dilute solution, surfaces in equilibrium with the gases, and that no compound of the guest forms, so under a reactive gas it's only a coefficient, to be scaled down to the guest's real activity. A relaxation volume is the defect's swelling of the crystal at a fixed shape: the rise in the cell's pressure times its volume, over the bulk modulus for an even scaling of the perfect crystal. A free crystal's can differ much where the crystal is anisotropic or its atoms shift under pressure, and a small one even in sign. The strain energy is roughly what the even swelling would release, and hasn't been taken off.", "known_errors": "The main method was set against measurements of hydrogen in compounds: 1 of its activation energies was off by 22% (0.10 eV too high). That had too few cases for a verdict. Any other quantity here is unchecked. In tests, a still finer mesh moved barriers by up to 0.04 eV (3%) in eight cases, harder datasets at 600 eV by up to 0.01 eV (1%) in six, and a self-consistent density by as much in five. The fine mesh's own correction can be 0.2 eV (about 10%), so the path that the coarse one chose may not be quite the lowest. The cell's size wasn't tested. Relaxation volumes come from the coarse mesh, and were up to 12% off for five interstitials, and probably about 20% for copper's vacancy, though one doubtful test gave 50%. A hop that seemed to lie well under the highest had only one single point, which can miss its top.", "host": {"name": "HfC", "structure": "rock salt", "space_group": "Fm-3m (225)", "r²SCAN lattice constants, Å": [4.639, 4.639, 4.639], "r²SCAN bulk modulus, under a uniform stretch with no relaxation, GPa": 252, "supercell": "128 sites, about 13 Å or more from their images", "formation energy, eV per atom": {"r²SCAN": -1.16, "r²SCAN+rVV10": -1.17, "PBEsol": -1.01, "RPBE": -0.98}, "r²SCAN mean Bader charges, e": {"Hf": 2.0, "C": -2.0}}, "traps": "In r²SCAN, the C vacancy binds this guest by 1.73 eV. In r²SCAN, the Hf vacancy binds this guest by 2.07 eV. That vacancy isn't a plain one: when alone a host atom leaves its site, and with the guest a host atom leaves its site. With vacancies in equilibrium, r²SCAN has at most about 10^-3 of the guests as interstitials at 400 °C. So a measured diffusivity would be that much lower, unless the guest moves faster with vacancies, which wasn't calculated. Such traps lower the effective diffusivity, but not the steady permeation by interstitials.", "values": {"migration barrier in all three dimensions, eV": {"static": {"r²SCAN": 0.72, "r²SCAN+rVV10": 0.69, "PBEsol": 0.5, "RPBE": 0.64}, "with zero-point energies": {"r²SCAN": 0.56, "r²SCAN+rVV10": 0.53, "PBEsol": 0.34, "RPBE": 0.48}}, "agreement": "r²SCAN, r²SCAN+rVV10, PBEsol and RPBE put the lowest static barrier from 0.50 to 0.72 eV, a spread of 31% of r²SCAN's value.", "diffusivity": {"log₁₀ D, with D in m²/s": {"100 °C": {"r²SCAN": -15.1, "r²SCAN+rVV10": -14.8, "PBEsol": -12.2, "RPBE": -14.0}, "400 °C": {"r²SCAN": -11.5, "r²SCAN+rVV10": -11.3, "PBEsol": -9.9, "RPBE": -10.9}, "800 °C": {"r²SCAN": -9.7, "r²SCAN+rVV10": -9.6, "PBEsol": -8.7, "RPBE": -9.3}}, "activation energy at 400 °C, eV": {"r²SCAN": 0.62, "r²SCAN+rVV10": 0.59, "PBEsol": 0.4, "RPBE": 0.54}, "log₁₀ D₀ at 400 °C, with D₀ in m²/s": {"r²SCAN": -6.9, "r²SCAN+rVV10": -6.9, "PBEsol": -6.9, "RPBE": -6.9}}, "r²SCAN's diffusivity of deuterium over that of H": {"100 °C": 0.24, "400 °C": 0.45, "800 °C": 0.58}, "log₁₀ of the permeability, in atoms m⁻¹ s⁻¹": {"under H₂": {"100 °C": {"r²SCAN": -1.6, "r²SCAN+rVV10": -0.9, "PBEsol": 2.4, "RPBE": -2.7}, "400 °C": {"r²SCAN": 7.5, "r²SCAN+rVV10": 7.9, "PBEsol": 9.7, "RPBE": 6.9}, "800 °C": {"r²SCAN": 11.8, "r²SCAN+rVV10": 12.0, "PBEsol": 13.2, "RPBE": 11.4}}}}, "the lowest form, in r²SCAN": {"form": "The guest lies 1.08 Å from the nearest site, which is one of C.", "guest's nearest atoms' distances, Å": {"C": [1.14]}, "guest's Bader charge, e": -0.27, "guest's Bader volume, Å³": 3.0, "quanta of the guest's vibrations, meV": [161, 161, 293], "relaxation volume, Å³": 2.7, "strain energy of the fixed cell, eV": 0.0, "atoms around the guest (x y z from it, Å)": "C -0.66 -0.66 -0.66; Hf -0.65 -0.65 1.77; Hf -0.65 1.77 -0.65; Hf 1.77 -0.65 -0.65; C -0.63 1.69 1.69; C 1.69 -0.63 1.69; C 1.69 1.69 -0.63; Hf 1.68 1.68 1.68; Hf -2.97 -0.62 -0.62; Hf -0.62 -2.97 -0.62; Hf -0.62 -0.62 -2.97; C 1.70 -2.94 -0.63; C -2.94 1.70 -0.63; C 1.70 -0.63 -2.94; C -0.63 1.70 -2.94; C -2.94 -0.63 1.70; C -0.63 -2.94 1.70"}, "the highest saddle for travel in all three dimensions, in r²SCAN": {"on a hop in which": "the guest moves 0.92 Å", "form": "The guest lies 1.82 Å from the nearest site, which is one of C.", "guest's nearest atoms' distances, Å": {"C": [1.84, 2.1, 2.1, 2.1], "Hf": [2.0, 2.0, 2.0, 2.19]}, "guest's Bader charge, e": -0.24, "guest's Bader volume, Å³": 3.2, "quanta of the guest's vibrations across the path, meV": [148, 148], "relaxation volume, Å³": 1.5, "strain energy of the fixed cell, eV": 0.0, "atoms around the guest (x y z from it, Å)": "C -1.06 -1.06 -1.06; Hf -1.08 -1.08 1.29; Hf -1.08 1.29 -1.08; Hf 1.29 -1.08 -1.08; C -1.07 1.28 1.28; C 1.28 -1.07 1.28; C 1.28 1.28 -1.07; Hf 1.27 1.27 1.27"}, "path": {"about": "These hops can be repeated without end, with any steps between forms that differ by under 0.35 Å, which are taken to have no barrier and aren't listed. Energies here are r²SCAN's with the quicker settings, which can be 0.1 eV or more off, over form A, which is the lowest. A form with no energy wasn't fully relaxed in DFT, and its shape may be a learned potential's.", "forms": {"A": {"energy, eV": 0.0, "form": "The guest lies 1.08 Å from the nearest site, which is one of C.", "guest's nearest atoms' distances, Å": {"C": [1.14]}}, "B": {"energy, eV": null, "form": "The guest lies 2.0 Å from the nearest site, which is one of Hf.", "guest's nearest atoms' distances, Å": {"Hf": [2.03, 2.03, 2.03, 2.03], "C": [2.04, 2.04, 2.05, 2.05]}}}, "hops": [{"from": "A", "to": "B", "in which": "the guest moves 0.92 Å", "top, eV": 0.71}, {"from": "B", "to": "A", "in which": "the guest moves 0.92 Å", "top, eV": 0.71}, {"from": "A", "to": "A", "top, eV": null, "note": "No saddle was shown to join these forms. The path is a learned potential's or a straight one, which DFT checked only by single points."}]}, "run_times": ["a perfect crystal, relaxed in r²SCAN in VASP, 4 runs (2 atoms): 63 to 262 s each on 32 vCPUs (AMD EPYC).", "a perfect crystal, relaxed in PBEsol in VASP, 3 runs (2 atoms): 49 to 167 s each on 32 vCPUs (AMD EPYC).", "a perfect crystal, relaxed in RPBE in VASP, 3 runs (2 atoms): 35 to 115 s each on 32 vCPUs (AMD EPYC, Intel Xeon).", "a perfect crystal, relaxed in r²SCAN+rVV10 in VASP, 3 runs (2 atoms): 68 to 176 s each on 32 vCPUs (AMD EPYC).", "a reference gas, relaxed in r²SCAN in VASP, with its vibrations (2 atoms): 197 s on 16 vCPUs (AMD EPYC).", "a reference gas, relaxed in PBEsol in VASP, with its vibrations (2 atoms): 195 s on 16 vCPUs (AMD EPYC).", "a reference gas, relaxed in RPBE in VASP, with its vibrations (2 atoms): 90 s on 16 vCPUs (AMD EPYC).", "a reference gas, relaxed in r²SCAN+rVV10 in VASP, with its vibrations (2 atoms): 550 s on 16 vCPUs (AMD EPYC).", "single points in r²SCAN and r²SCAN+rVV10 in VASP, with Bader charges by critic2, and r²SCAN's levels on the fine mesh, 3 runs (128 to 129 atoms): 6,092 to 7,003 s each on 32 vCPUs (AMD EPYC).", "a PBEsol single point in VASP, on the coarse mesh, 3 runs (128 to 129 atoms): 1,084 to 1,128 s each on 16 vCPUs (AMD EPYC).", "a RPBE single point in VASP, on the coarse mesh, 3 runs (128 to 129 atoms): 1,109 to 1,801 s each on 16 vCPUs (AMD EPYC, Intel Xeon).", "a search for forms and paths with the learned potential PET-OMat-S 1.0, which only proposes structures (129 atoms): 3,730 s on 8 vCPUs (AMD EPYC).", "a search for forms and paths with the learned potential PET-MAD-S 1.6, which only proposes structures (129 atoms): 3,084 s on 8 vCPUs (AMD EPYC).", "the choice of the next runs, with any further paths from the learned potential PET-OMat-S 1.0, 3 runs: 1 to 2 s each on 4 vCPUs (AMD EPYC, Intel Xeon).", "a r²SCAN single point in VASP, to screen a proposed structure, 6 runs (129 atoms): 1,347 to 2,398 s each on 16 vCPUs (AMD EPYC, Intel Xeon).", "a r²SCAN relaxation in VASP, with the guest's force constants (129 atoms): 3,750 s on 32 vCPUs (AMD EPYC).", "a r²SCAN search for a saddle in VASP, with the guest's force constants and a descent to its ends (129 atoms): 4,859 s on 32 vCPUs (AMD EPYC).", "PBEsol single points in VASP, with and without spin, 2 runs (129 atoms): 1,856 to 2,246 s each on 16 vCPUs (AMD EPYC, Intel Xeon)."]}